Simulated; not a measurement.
{"series": "Sharp joins of CuAl2 and Mo", "what_changes": "their faces or their orientation, and with those the strains of the match", "about": "These values are gathered from the members' own records, and the series may have further members that aren't given here. A pair of members is compared in the methods that have both. The methods disagree on it if two put it in opposite orders, each by more than any stated margin, and it's otherwise too close to tell if one is within that margin. Signs are counted likewise. A percentage is null where the mean size is within the margin. Agreement between methods doesn't show that they're right.", "quantities": [{"quantity": "the specific resistance at 300 K, in fΩ m²", "methods_and_checks": ["Landauer transmission at zero bias between perfect leads, by plane-wave DFT, with every method on one structure. The value is 1/G − (1/G₁ + 1/G₂)/2, where G₁ and G₂ are the ballistic conductances of the two leads alone. This method missed its lab check. On sharp joins of 27 pairs of elemental metals, the main method differed from the resistances measured in cold, mostly sputtered multilayers by a factor of 1.8 on average, with 16 too high, and several off by over threefold. A magnet counted by a quarter of the sum of its two spins' resistances. Without the 4 pairs that mix most in those samples the mean factor was 1.6. Where two pairs' measurements differ by over 75%, it ordered them rightly 83% of the time. Through a layer of h-BN it was many orders of magnitude under the one measurement, whose transferred sheet may not have been in clean contact. We found no usable measurement for a conducting liner, a residue or a compound's join."], "members": [{"member": "Mo(001) | Al-terminated CuAl2(001)", "note": "4:1 cells of Mo:CuAl2, with their closest rows 45° apart and strains of up to 2.5%.", "r²SCAN": 4.5, "PBEsol": 4.33, "LAK": 4.81}, {"member": "Mo(001) | Cu-terminated CuAl2(001)", "note": "4:1 cells of Mo:CuAl2, with their closest rows 45° apart and strains of up to 2.5%. The first layers of the lower Mo and the upper CuAl2 interlock, with mean heights under 0.5 Å apart, so that interface has one mixed layer. The upper CuAl2 is partly rebuilt. In each repeat 3 Al sites, up to 1.2 Å beneath its perfect face, have no such atom within 0.8 Å. The nearest Al to the worst of them is 1.25 Å away, and 0.5 Å further out.", "r²SCAN": 3.91, "PBEsol": 3.74, "LAK": 4.04}, {"member": "Mo(110) | Al-terminated CuAl2(110)", "note": "11:4 cells of Mo:CuAl2, with their closest rows 13° apart and strains of up to 2.6%. The given form has 9 atoms added to the upper CuAl2's perfect face. That takes diffusion, so a real interface needn't reach it. The upper CuAl2 is Al-terminated as cut and when bare, but here its first layer is 10 Al + 1 Cu. In r²SCAN, PBEsol and LAK: a crystal's potential in the slab strays from its bulk's by over 0.15 eV somewhere, so the slab may be too short. Other forms, in r²SCAN: 2.21 (0.03 J/m² higher).", "r²SCAN": 2.19, "PBEsol": 2.06, "LAK": 2.33}, {"member": "Mo(110) | Al-terminated CuAl2(110), in a second orientation", "note": "15:5 cells of Mo:CuAl2, with their closest rows 2° apart and strains of up to 2.8%. The given form has 15 atoms added to the upper CuAl2's perfect face. That takes diffusion, so a real interface needn't reach it. The upper CuAl2 is Al-terminated as cut and when bare, but here its first layer is 13 Al + 2 Cu. In r²SCAN, PBEsol and LAK: a crystal's potential in the slab strays from its bulk's by over 0.15 eV somewhere, so the slab may be too short. Other forms, in r²SCAN: 1.86 (0.00 J/m² higher).", "r²SCAN": 1.9, "PBEsol": 1.7, "LAK": 2.08}], "agreement": {"margin": 0.02, "all methods": {"on_each_member's_sign": {"agree": 4, "disagree": 0}, "on_each_pair's_order": {"agree": 6, "disagree": 0}}, "PBEsol against r²SCAN": {"on_each_member's_sign": {"agree": 4, "disagree": 0}, "on_each_pair's_order": {"agree": 6, "disagree": 0}, "mean_difference": -0.167, "mean_absolute_difference_as_percent_of_the_mean_size": 5.4, "mean_absolute_difference_in_changes_between_members_as_percent_of_their_mean_size": 2.2}, "LAK against r²SCAN": {"on_each_member's_sign": {"agree": 4, "disagree": 0}, "on_each_pair's_order": {"agree": 6, "disagree": 0}, "mean_difference": 0.19, "mean_absolute_difference_as_percent_of_the_mean_size": 6.1, "mean_absolute_difference_in_changes_between_members_as_percent_of_their_mean_size": 6.1}}}, {"quantity": "the work of adhesion (the least, where several interfaces were parted), in J/m²", "methods_and_checks": ["Plane-wave DFT, at 0 K, with the other methods as single points. Works of adhesion missed our lab check, on 12 similar pairs, nearly all with Cu. Clean cells at 0 K differed from the measurements, most of which were made hot, by 99% of their size on average (10 too high)."], "members": [{"member": "Mo(001) | Al-terminated CuAl2(001)", "note": "4:1 cells of Mo:CuAl2, with their closest rows 45° apart and strains of up to 2.5%.", "r²SCAN": 4.48, "PBEsol": 4.61, "RPBE": 3.86}, {"member": "Mo(001) | Cu-terminated CuAl2(001)", "note": "4:1 cells of Mo:CuAl2, with their closest rows 45° apart and strains of up to 2.5%. The first layers of the lower Mo and the upper CuAl2 interlock, with mean heights under 0.5 Å apart, so that interface has one mixed layer. The upper CuAl2 is partly rebuilt. In each repeat 3 Al sites, up to 1.2 Å beneath its perfect face, have no such atom within 0.8 Å. The nearest Al to the worst of them is 1.25 Å away, and 0.5 Å further out.", "r²SCAN": 4.86, "PBEsol": 4.99, "RPBE": 4.11}, {"member": "Mo(110) | Al-terminated CuAl2(110)", "note": "11:4 cells of Mo:CuAl2, with their closest rows 13° apart and strains of up to 2.6%. The given form has 9 atoms added to the upper CuAl2's perfect face. That takes diffusion, so a real interface needn't reach it. The upper CuAl2 is Al-terminated as cut and when bare, but here its first layer is 10 Al + 1 Cu.", "r²SCAN": 3.8, "PBEsol": 3.93, "RPBE": 3.19}, {"member": "Mo(110) | Al-terminated CuAl2(110), in a second orientation", "note": "15:5 cells of Mo:CuAl2, with their closest rows 2° apart and strains of up to 2.8%. The given form has 15 atoms added to the upper CuAl2's perfect face. That takes diffusion, so a real interface needn't reach it. The upper CuAl2 is Al-terminated as cut and when bare, but here its first layer is 13 Al + 2 Cu.", "r²SCAN": 3.85, "PBEsol": 3.94, "RPBE": 3.18}], "agreement": {"margin": 0.05, "all methods": {"on_each_member's_sign": {"agree": 4, "disagree": 0}, "on_each_pair's_order": {"agree": 5, "disagree": 0, "too_close_to_tell": 1}}, "PBEsol against r²SCAN": {"on_each_member's_sign": {"agree": 4, "disagree": 0}, "on_each_pair's_order": {"agree": 5, "disagree": 0, "too_close_to_tell": 1}, "mean_difference": 0.12, "mean_absolute_difference_as_percent_of_the_mean_size": 2.8, "mean_absolute_difference_in_changes_between_members_as_percent_of_their_mean_size": 3.1}, "RPBE against r²SCAN": {"on_each_member's_sign": {"agree": 4, "disagree": 0}, "on_each_pair's_order": {"agree": 5, "disagree": 0, "too_close_to_tell": 1}, "mean_difference": -0.663, "mean_absolute_difference_as_percent_of_the_mean_size": 15.6, "mean_absolute_difference_in_changes_between_members_as_percent_of_their_mean_size": 12.3}}}]}